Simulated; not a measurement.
{"formula": "Tm2CdS4", "space_group": "Fd-3m", "property": "the band gap in the modified Becke–Johnson potential, a semilocal stand-in for a hybrid", "method": {"name": "the mBJ potential, starting from the crystal as relaxed in r²SCAN", "program": "VASP 6.6.1", "run_in": "mBJ", "in_general": "Tran and Blaha's potential (2009) is made for gaps. It is self-consistent on the ground state's structure and magnetic order, without spin–orbit coupling. In our tests against measured gaps, it erred by 0.2 eV without bias for 29 common s–p semiconductors, where r²SCAN was 0.55 too low. mBJ averaged 0.7 too low for wide-gap insulators, 0.4 for empty d shells and 1.3 for copper(I). Open d shells can be far off. VASP gives the potential and its levels, and our own scripts find the band edges.", "caveats": ["The authors of mBJ fitted its two parameters to the measured band gaps of 23 solids, and this crystal may have been among them.", "Our PAW files hold the 4f electrons of Tm in the core, as those of a trivalent ion, so its 4f moments and levels are left out unless a method treats that shell by name."]}, "structure": {"origin_choice": 2, "cell": {"a": 11.113}, "sites": [["Tm", "16c", 0, 0, 0], ["Cd", "8b", 0.375, 0.375, 0.375], ["S", "32e", 0.2422, 0.2422, 0.2422]], "relaxed_in": "r²SCAN", "starting_structure": "a calculated one from the Materials Project"}, "values": {"band_gap_in_mBJ_in_eV": 2.43, "excess_of_the_least_direct_gap_over_the_band_gap_in_mBJ_in_eV": 0}, "notes_on_the_results": {"notes": ["Band gap in mBJ, by VASP, on the structure that r²SCAN gave: 2.43 eV, direct, at Γ.", "The potential's strength c, which follows from the cell's mean of |∇ρ|/ρ, is 1.28. Becke and Johnson's own potential has c = 1.", "Band gap in r²SCAN itself, by our DFT code in the ground state: 1.61 eV, direct, at Γ."]}, "run_times": {"this_calculation": ["VASP, mBJ ground state and band-edge search (14 atoms, 3×3×3 k-mesh): 2.8 min on 16 vCPUs (AMD EPYC)."]}}